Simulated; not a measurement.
{"formula": "Sr2GaSnAs", "space_group": "P2_1/m", "property": "electric field gradients and quadrupole couplings", "method": {"name": "r²SCAN+rVV10", "program": "dft", "known_error": "In our tests on 74 crystals, 83 quadrupole couplings of various elements lay typically 10% from the measured ones, and within 25% four times in five, though small ones can be far off."}, "notes": ["The gradients are for atoms at rest. Vzz is the tensor's principal value of largest size. A coupling is the size of eQVzz/h, for the isotope's tabulated quadrupole moment Q (Stone, IAEA, INDC(NDS)-0833, 2021). A site's number counts its element's sites in the structure's order.", "Spin–orbit coupling is left out, which can move the gradients at and beside Sn. In our tests it moved some heavy elements' by next to nothing, and Bi's in Bi₂Se₃ by over half."], "caution": "Some of these results are doubtful; see the notes after them.", "values": {"sites": {"Sr1": {"Vzz_1e21_V_per_m2": 5.83, "asymmetry": 0.08, "isotope": "87Sr", "quadrupole_coupling_size_MHz": 43.0, "highest_NQR_line_MHz": 7.16}, "Sr2": {"Vzz_1e21_V_per_m2": 2.7, "asymmetry": 0.24, "isotope": "87Sr", "quadrupole_coupling_size_MHz": 19.9, "highest_NQR_line_MHz": 3.3}, "Ga": {"Vzz_1e21_V_per_m2": 12.5, "asymmetry": 0.27, "isotope": "69Ga", "quadrupole_coupling_size_MHz": 51.6, "highest_NQR_line_MHz": 26.1}, "Sn": {"Vzz_1e21_V_per_m2": -6.73, "asymmetry": 0.91}, "As": {"Vzz_1e21_V_per_m2": 11.6, "asymmetry": 0.99, "isotope": "75As", "quadrupole_coupling_size_MHz": 87.4, "highest_NQR_line_MHz": 50.3}}}, "structure": {"cell": {"a": 7.629, "b": 4.475, "c": 9.542, "beta": 106.93}, "sites": [["Sr", "2e", 0.1902, 0.25, 0.4003], ["Sr", "2e", 0.2382, 0.25, 0.9747], ["Ga", "2e", 0.51, 0.25, 0.7346], ["Sn", "2e", 0.6895, 0.25, 0.3], ["As", "2e", 0.8339, 0.25, 0.824]], "relaxed_in": "r²SCAN+rVV10", "starting_structure": "a calculated one from the Open Quantum Materials Database"}, "ground_state": {"method": "r²SCAN+rVV10", "program": "dft", "energy_above_hull_meV_per_atom": 49, "magnetic_order": "none"}, "notes_on_the_results": {"notes": ["By Löwdin's projections, As's p orbital along the axis of Vzz holds 1.17 electrons, and the two across it 1.38 each on average. These counts move charge from anions to cations, so they compare only between sites with like neighbours, and to about 0.03 electron. In our tests such counts followed large changes of a gradient, but not always those of about 10%.", "At Sr1, Sr2, Ga and Sn, a coarser mesh of k-points may change the gradient by up to a quarter, or by 0.04 × 10²¹ V/m² where it is small.", "Where the asymmetry is near 1, Vzz's sign and axis say little.", "The remaining notes are on the crystal's structure and ground state.", "The ground state's bands, in r²SCAN+rVV10, touch or overlap only slightly, and that functional can close a real gap."]}, "run_times": {"this_property": ["r²SCAN+rVV10 single point with electric field gradients, 2 runs (10 atoms): 22 s (600 k-points) and 38 s (1,260 k-points) on 16 vCPUs (AMD EPYC).", "r²SCAN+rVV10 single point (10 atoms, 280 k-points): 28 s on 16 vCPUs (AMD EPYC).", "Together these used 23 vCPU-minutes."]}}